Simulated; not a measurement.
{"formula": "Ag2AlBO4", "space_group": "I-4", "property": "Seebeck coefficient against doping and temperature", "of": {"carriers": "electrons"}, "method": {"name": "Boltzmann equation at a constant relaxation time, on r²SCAN's bands with spin–orbit coupling", "program": "The DFT code and BoltzTraP2 26.3.1", "known_error": "In our only tests with gaps over 1 eV in r²SCAN, on three oxides and TiCoSb, whose gaps reach 2.2 eV, it fell short of all 14 measured coefficients, typically by a third."}, "notes": ["BoltzTraP2 interpolated the bands from 208 k-points that symmetry leaves distinct, and misses further points near the edges by about 1 meV.", "Each mass is that of one parabolic band with as many electrons and the same conductivity or Seebeck coefficient. Those are of the electrons alone, and count the undoped crystal's own among them.", "The values without an axis are for grains of all orientations side by side.", "While one sign of carrier conducts, the coefficient depends on how the relaxation time changes with energy, and not on its length. The second set of values has scattering in proportion to the density of states, which in doped crystals missed measurements by more, nearly always falling short, and sometimes had the wrong sign.", "The highest power factor is sought among the dopings of 10¹⁷ to 10²¹ per cm³ that give the coefficient the carriers' own sign, and leave the Fermi level within 0.5 eV of the gap.", "Doping only moves the Fermi level in the static crystal's bands, which is crude at 10²¹ per cm³. Phonon drag and polarons are left out, and whether the crystal can be so doped or so heated isn't calculated.", "The remaining notes are on the crystal's structure and ground state.", "r²SCAN puts Cu's and Ag's filled d levels too high, so such a compound's gap is typically 0.8 to 1.5 eV too narrow, and can close."], "caution": "Some of these results are doubtful; see the notes after them.", "values": {"net_doping_per_cm3": [1e+18, 1e+19, 1e+20, 1e+21], "seebeck_coefficient_microvolt_per_K": {"300 K": [-376, -188, -57, null], "600 K": [-467, -272, -106, null], "900 K": [-519, -325, -146, null]}, "seebeck_coefficient_with_scattering_by_density_of_states_microvolt_per_K": {"300 K": [-326, -146, -35, null], "600 K": [-417, -225, -71, null], "900 K": [-468, -274, -103, null]}, "seebeck_coefficient_by_axis_microvolt_per_K": {"a": {"300 K": [-376, -188, -57, null], "600 K": [-467, -272, -106, null], "900 K": [-518, -325, -146, null]}, "c": {"300 K": [-376, -188, -57, null], "600 K": [-467, -273, -107, null], "900 K": [-520, -325, -146, null]}}, "conductivity_over_relaxation_time_1e18_per_ohm_m_s": {"300 K": [0.069, 0.68, 6.4, null], "600 K": [0.066, 0.66, 6.3, null], "900 K": [0.065, 0.64, 6.2, null]}, "conductivity_over_relaxation_time_by_axis_1e18_per_ohm_m_s": {"a": {"300 K": [0.072, 0.72, 6.7, null], "600 K": [0.07, 0.69, 6.6, null], "900 K": [0.069, 0.67, 6.5, null]}, "c": {"300 K": [0.062, 0.61, 5.7, null], "600 K": [0.06, 0.59, 5.7, null], "900 K": [0.059, 0.58, 5.5, null]}}, "undoped_seebeck_coefficient_microvolt_per_K": {"900 K": -628}, "undoped_seebeck_coefficient_with_scattering_by_density_of_states_microvolt_per_K": {"900 K": -649}, "undoped_seebeck_coefficient_by_axis_microvolt_per_K": {"a": {"900 K": -618}, "c": {"900 K": -654}}, "undoped_conductivity_over_relaxation_time_1e18_per_ohm_m_s": {"900 K": 0.0083}, "undoped_conductivity_over_relaxation_time_by_axis_1e18_per_ohm_m_s": {"a": {"900 K": 0.0087}, "c": {"900 K": 0.0073}}, "undoped_carriers_of_each_sign_per_cm3": {"900 K": 1.2e+17}, "fermi_level_above_the_conduction_band_bottom_eV": {"300 K": [-0.05, 0.02, 0.19, null], "600 K": [-0.15, -0.02, 0.17, null], "900 K": [-0.27, -0.09, 0.15, null]}, "conductivity_mass_in_electron_masses": {"300 K": [0.41, 0.41, 0.44, null], "600 K": [0.42, 0.43, 0.45, null], "900 K": [0.44, 0.44, 0.46, null]}, "seebeck_mass_in_electron_masses": {"300 K": [0.4, 0.4, 0.41, null], "600 K": [0.41, 0.41, 0.42, null], "900 K": [0.41, 0.41, 0.42, null]}, "highest_power_factor_over_relaxation_time_1e10_W_per_m_K2_s": {"300 K": 2.6, "600 K": 7.3, "900 K": 13}, "doping_at_that_power_factor_per_cm3": {"300 K": 2e+19, "600 K": 6e+19, "900 K": 1e+20}, "seebeck_coefficient_at_that_power_factor_microvolt_per_K": {"300 K": -134, "600 K": -134, "900 K": -134}, "gap_of_these_bands_eV": 1.29}, "structure": {"cell": {"a": 4.837, "c": 7.427}, "sites": [["Ag", "2a", 0, 0, 0], ["Ag", "2c", 0, 0.5, 0.25], ["Al", "2b", 0, 0, 0.5], ["B", "2d", 0, 0.5, 0.75], ["O", "8g", 0.1141, 0.2762, 0.6354]], "relaxed_in": "r²SCAN", "starting_structure": "a calculated one from the Alexandria database"}, "ground_state": {"method": "r²SCAN", "program": "dft", "energy_above_hull_meV_per_atom": 71, "magnetic_order": "none"}, "notes_on_the_results": {"notes": ["The bands have a gap of 1.29 eV, against a gap of 1.33 eV without spin–orbit coupling.", "Within 0.3 eV of their bottom, the conduction bands have minima at Γ (one valley).", "The undoped values hang on the gap, and the coefficient above all on the assumption that electrons and holes have the same relaxation time. At 900 K the coefficient can be tens of μV/K off, since the sums count no state over 18 kT from the Fermi level. At 300 and 600 K the gap is too wide for the sums to give them.", "A null Seebeck coefficient at one doping is where the Fermi level would lie over 0.5 eV beyond the gap, which wasn't calculated."]}, "run_times": {"this_property": ["r²SCAN+SOC single point with band energies, 2 runs (8 atoms, 5×5×5 k-mesh): 8 s (bands at 67 k-points) and 17 s (bands at 157 k-points) on 16 vCPUs (AMD EPYC).", "r²SCAN+SOC single point with band energies (8 atoms, 5×5×5 k-mesh, bands at 24 k-points): 12 s on 4 vCPUs (AMD EPYC).", "BoltzTraP2, band interpolation and Boltzmann transport (8 atoms, 12 bands, 208 irreducible k-points): 13 s on 4 vCPUs (AMD EPYC).", "BoltzTraP2, band interpolation and search for valleys (8 atoms, 12 bands, 208 irreducible k-points): 5 s on 4 vCPUs (AMD EPYC).", "Together these used 8.7 vCPU-minutes."]}}